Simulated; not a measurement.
{"formula": "La3InO6", "space_group": "Cmc2_1", "property": "Raman spectrum", "method": {"name": "harmonic modes at Γ, from force constants, Born charges and Raman tensors by perturbation theory in r²SCAN, with Placzek's formula for a powder's areas at 532 nm and 300 K, off resonance", "program": "The DFT code, with our own scripts for the modes, their symmetries and their areas", "known_error": "In our tests on 40 insulators, half of 110 measured Raman lines were met within 1.4%, and nine in ten within 7%; the line of largest area was the one that is measured strongest in 8 of 10 crystals (whose spectra we took from memory), and no efficiency was set against a measured one."}, "notes": ["Strongest means of largest area. Widths aren't calculated, and a narrow line may stand taller.", "Only a few kinds of bond are examined in naming a mode's motion, so it may also stretch others.", "Stability away from Γ wasn't calculated.", "The remaining notes are on the crystal's structure and ground state.", "The gap in r²SCAN is typically 20 to 30% too narrow, by our tests."], "caution": "Some of these results are doubtful; see the notes after them.", "values": {"lines_allowed_by_symmetry": 57, "strongest_line_cm-1": 448, "strongest_line_percent_of_area": 9, "strongest_line_efficiency_1e-9_per_cm_per_sr": 65, "total_efficiency_1e-9_per_cm_per_sr": 750, "lines": [{"frequency_cm-1": 57, "symmetry": "A2", "area_percent_of_strongest": 18, "kinetic_energy_and_motion": "La 56%, In 37%"}, {"frequency_cm-1": 78, "symmetry": "A1", "area_percent_of_strongest": 76, "kinetic_energy_and_motion": "In 68%, La 21%; shifts InO₄ groups"}, {"frequency_cm-1": 90, "symmetry": "B1", "area_percent_of_strongest": 6, "kinetic_energy_and_motion": "La 85%"}, {"frequency_cm-1": 103, "symmetry": "B1", "area_percent_of_strongest": "<1", "kinetic_energy_and_motion": "La 83%"}, {"frequency_cm-1": 105, "symmetry": "B2", "area_percent_of_strongest": 6, "kinetic_energy_and_motion": "La 79%"}, {"frequency_cm-1": 106, "symmetry": "A2", "area_percent_of_strongest": "<1", "kinetic_energy_and_motion": "La 81%"}, {"frequency_cm-1": 112, "symmetry": "A1", "area_percent_of_strongest": 3, "kinetic_energy_and_motion": "La 91%"}, {"frequency_cm-1": 116, "symmetry": "A2", "area_percent_of_strongest": 9, "kinetic_energy_and_motion": "La 70%, In 25%"}, {"frequency_cm-1": 117, "symmetry": "B2", "area_percent_of_strongest": 2, "kinetic_energy_and_motion": "La 54%, In 38%"}, {"frequency_cm-1": 121, "symmetry": "A1", "area_percent_of_strongest": 2, "kinetic_energy_and_motion": "La 97%"}, {"frequency_cm-1": 127, "symmetry": "A2", "area_percent_of_strongest": 11, "kinetic_energy_and_motion": "La 79%, O 20%"}, {"frequency_cm-1": 129, "symmetry": "B2", "area_percent_of_strongest": "<1", "kinetic_energy_and_motion": "La 48%, In 46%"}, {"frequency_cm-1": 130, "symmetry": "B1", "area_percent_of_strongest": 3, "kinetic_energy_and_motion": "La 50%, In 38%"}, {"frequency_cm-1": 142, "symmetry": "B2", "area_percent_of_strongest": 7, "kinetic_energy_and_motion": "La 59%, In 34%"}, {"frequency_cm-1": 146, "symmetry": "A1", "area_percent_of_strongest": 20, "kinetic_energy_and_motion": "O 40%, In 34%, La 27%; shifts InO₄ groups"}, {"frequency_cm-1": 153, "symmetry": "A2", "area_percent_of_strongest": 2, "kinetic_energy_and_motion": "La 87%"}, {"frequency_cm-1": 169, "symmetry": "A1", "area_percent_of_strongest": 12, "kinetic_energy_and_motion": "La 78%"}, {"frequency_cm-1": 176, "symmetry": "B2", "area_percent_of_strongest": "<1", "kinetic_energy_and_motion": "La 93%"}, {"frequency_cm-1": 188, "symmetry": "A1", "area_percent_of_strongest": 38, "kinetic_energy_and_motion": "O 69%, In 22%; stretches La–O"}, {"frequency_cm-1": 189, "symmetry": "B1", "area_percent_of_strongest": 2, "kinetic_energy_and_motion": "O 69%, La 28%; turns InO₄ groups"}, {"frequency_cm-1": 192, "symmetry": "A2", "area_percent_of_strongest": 54, "kinetic_energy_and_motion": "O 89%; turns InO₄ groups"}, {"frequency_cm-1": 205, "symmetry": "B1", "area_percent_of_strongest": 4, "kinetic_energy_and_motion": "La 52%, O 44%"}, {"frequency_cm-1": 220, "symmetry": "B2", "area_percent_of_strongest": "<1", "kinetic_energy_and_motion": "La 75%, In 15%"}, {"frequency_cm-1": 221, "symmetry": "A1", "area_percent_of_strongest": 2, "kinetic_energy_and_motion": "La 84%"}, {"frequency_cm-1": 234, "symmetry": "A2", "area_percent_of_strongest": 7, "kinetic_energy_and_motion": "O 88%; turns InO₄ groups"}, {"frequency_cm-1": 243, "symmetry": "B1", "area_percent_of_strongest": 6, "kinetic_energy_and_motion": "O 73%, La 22%; stretches La–O"}, {"frequency_cm-1": 246, "symmetry": "A1", "area_percent_of_strongest": 5, "kinetic_energy_and_motion": "O 88%; stretches La–O"}, {"frequency_cm-1": 249, "symmetry": "B2", "area_percent_of_strongest": 6, "kinetic_energy_and_motion": "O 81%; stretches La–O"}, {"frequency_cm-1": 265, "symmetry": "B1", "area_percent_of_strongest": 16, "kinetic_energy_and_motion": "O 95%; stretches La–O"}, {"frequency_cm-1": 275, "symmetry": "A1", "area_percent_of_strongest": 18, "kinetic_energy_and_motion": "O 89%; stretches La–O"}, {"frequency_cm-1": 276, "symmetry": "B2", "area_percent_of_strongest": 55, "kinetic_energy_and_motion": "O 96%; bends InO₄ groups"}, {"frequency_cm-1": 284, "symmetry": "A2", "area_percent_of_strongest": 6, "kinetic_energy_and_motion": "O 95%; bends InO₄ groups"}, {"frequency_cm-1": 285, "symmetry": "B1", "area_percent_of_strongest": 31, "kinetic_energy_and_motion": "O 98%; stretches La–O"}, {"frequency_cm-1": 292, "symmetry": "B2", "area_percent_of_strongest": 5, "kinetic_energy_and_motion": "O 98%; turns InO₄ groups"}, {"frequency_cm-1": 293, "symmetry": "A2", "area_percent_of_strongest": 3, "kinetic_energy_and_motion": "O 99%; stretches La–O"}, {"frequency_cm-1": 297, "symmetry": "A1", "area_percent_of_strongest": 71, "kinetic_energy_and_motion": "O 94%; stretches La–O"}, {"frequency_cm-1": 299, "symmetry": "B1", "area_percent_of_strongest": 16, "kinetic_energy_and_motion": "O 97%; turns InO₄ groups"}, {"frequency_cm-1": 311, "symmetry": "A2", "area_percent_of_strongest": 37, "kinetic_energy_and_motion": "O 97%; stretches La–O"}, {"frequency_cm-1": 318, "symmetry": "A1", "area_percent_of_strongest": 25, "kinetic_energy_and_motion": "O 90%; bends InO₄ groups"}, {"frequency_cm-1": 329, "symmetry": "B1", "area_percent_of_strongest": 96, "kinetic_energy_and_motion": "O 98%; stretches La–O"}, {"frequency_cm-1": 333, "symmetry": "A1", "area_percent_of_strongest": 42, "kinetic_energy_and_motion": "O 98%; stretches La–O"}, {"frequency_cm-1": 346, "symmetry": "B2", "area_percent_of_strongest": 51, "kinetic_energy_and_motion": "O 98%; stretches La–O"}, {"frequency_cm-1": 350, "symmetry": "A2", "area_percent_of_strongest": "<1", "kinetic_energy_and_motion": "O 97%; stretches La–O"}, {"frequency_cm-1": 357, "symmetry": "B2", "area_percent_of_strongest": 50, "kinetic_energy_and_motion": "O 92%; stretches La–O"}, {"frequency_cm-1": 426, "symmetry": "B1", "area_percent_of_strongest": 1, "kinetic_energy_and_motion": "O 93%"}, {"frequency_cm-1": 448, "symmetry": "A2", "area_percent_of_strongest": 100, "kinetic_energy_and_motion": "O 97%; stretches La–O"}, {"frequency_cm-1": 466, "symmetry": "B2", "area_percent_of_strongest": 2, "kinetic_energy_and_motion": "O 99%; stretches La–O"}, {"frequency_cm-1": 471, "symmetry": "A1", "area_percent_of_strongest": 25, "kinetic_energy_and_motion": "O 92%; stretches In–O antisymmetrically"}, {"frequency_cm-1": 485, "symmetry": "B2", "area_percent_of_strongest": 4, "kinetic_energy_and_motion": "O 94%; stretches In–O antisymmetrically"}, {"frequency_cm-1": 487, "symmetry": "A1", "area_percent_of_strongest": 5, "kinetic_energy_and_motion": "O 94%; stretches La–O"}, {"frequency_cm-1": 490, "symmetry": "B2", "area_percent_of_strongest": 2, "kinetic_energy_and_motion": "O 92%; stretches In–O antisymmetrically"}, {"frequency_cm-1": 509, "symmetry": "B1", "area_percent_of_strongest": "<1", "kinetic_energy_and_motion": "O 97%; stretches La–O"}, {"frequency_cm-1": 516, "symmetry": "A2", "area_percent_of_strongest": "<1", "kinetic_energy_and_motion": "O 94%"}, {"frequency_cm-1": 544, "symmetry": "A1", "area_percent_of_strongest": 57, "kinetic_energy_and_motion": "O 93%; stretches In–O"}, {"frequency_cm-1": 565, "symmetry": "A1", "area_percent_of_strongest": 100, "kinetic_energy_and_motion": "O 97%; stretches In–O"}, {"frequency_cm-1": 568, "symmetry": "B2", "area_percent_of_strongest": 22, "kinetic_energy_and_motion": "O 96%; stretches In–O antisymmetrically"}, {"frequency_cm-1": 583, "symmetry": "B2", "area_percent_of_strongest": 15, "kinetic_energy_and_motion": "O 98%; stretches In–O symmetrically"}], "optical_modes_by_where_symmetry_allows_them": {"Raman": "13A2", "Raman and infrared": "16A1 + 12B1 + 16B2"}, "mean_electronic_permittivity": 4.21}, "structure": {"cell": {"a": 9.466, "b": 11.902, "c": 5.842}, "sites": [["La", "4a", 0, 0.1034, 0], ["La", "8b", 0.1958, 0.3934, 0.0432], ["In", "4a", 0, 0.314, 0.5678], ["O", "4a", 0, 0.2823, 0.2256], ["O", "4a", 0, 0.4681, 0.734], ["O", "8b", 0.1594, 0.0135, 0.2732], ["O", "8b", 0.1595, 0.2365, 0.7569]], "relaxed_in": "r²SCAN", "starting_structure": "a calculated one from the Alexandria database"}, "ground_state": {"method": "r²SCAN", "program": "dft", "energy_above_hull_meV_per_atom": 29, "magnetic_order": "none"}, "notes_on_the_results": {"notes": ["The line at 565 cm⁻¹ is 100% as strong as the strongest, so a small error could make them change places.", "In the vibration at 448 cm⁻¹, with the largest move of an atom taken as 0.1 Å, the first-order changes of length include −0.08 to +0.08 Å for In–O (2.03 to 2.09 Å long, and changing most at 2.09) and −0.08 to +0.08 Å for La–O (2.37 to 2.74 Å long, and changing most at 2.37).", "Polar modes are given at their transverse frequencies, with only the Raman area that is scattered within about 15 cm⁻¹ of those. Their longitudinal and oblique waves scatter at other frequencies, up to 610 cm⁻¹, and are left out of the lines, the total and the shares."]}, "run_times": {"this_property": ["r²SCAN DFPT Γ-point phonons, permittivity and Born charges with their ground state (20 atoms, 32 k-points, further k-points of its own for the field's response): 1.7 min on 16 vCPUs (AMD EPYC).", "r²SCAN DFPT Raman tensors and χ⁽²⁾ with their ground state (20 atoms, 12 k-points, 80-point k-mesh for the density and further k-points of its own for the field's response): 94 s on 16 vCPUs (AMD EPYC).", "Together these used 52 vCPU-minutes."]}}